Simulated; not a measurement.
{"formula": "CaLa", "space_group": "Pmmn", "property": "Bader charges", "method": {"name": "r²SCAN, with Bader's analysis of the density", "program": "our DFT code", "known_error": "In our tests on over 100 crystals, our DFT code's and VASP's mean charges of an element differed by 0.01 e in the median, and by about 0.3 e at most, in perchlorates, where our DFT code's match a calculation with all the electrons."}, "notes": ["A Bader charge is not an oxidation state: in a salt it's usually smaller, and in an alloy it also counts how the atoms share the space.", "Our own script averages the atoms' charges, and gives any maximum of the density on a bond between two like atoms of a non-metal or metalloid to those atoms.", "Electrons between the atoms, as in an electride, count as an atom's unless the density has a maximum there.", "The remaining notes are on the crystal's structure and ground state.", "r²SCAN can give a metal moments that are too large, or that the real one lacks, and can choose the wrong order."], "caution": "The crystal's structure or ground state is in some doubt; see the notes after the results.", "values": {"mean_charges_e": {"Ca": 0.92, "La": -0.92}, "mean_basin_volumes_Å3": {"Ca": 23.3, "La": 57.0}}, "structure": {"origin_choice": 2, "cell": {"a": 3.761, "b": 6.138, "c": 6.958}, "sites": [["Ca", "2a", 0.25, 0.25, 0.0894], ["La", "2b", 0.25, 0.75, 0.4228]], "relaxed_in": "r²SCAN", "starting_structure": "a calculated one from the Alexandria database"}, "ground_state": {"method": "r²SCAN", "program": "our DFT code", "energy_above_hull_meV_per_atom": 28, "magnetic_order": "antiferromagnetic"}, "notes_on_the_results": {"notes": ["The remaining notes are on the crystal's structure and ground state.", "Another structure of this formula, one from Alexandria in space group P4/nmm, lies 13 meV per atom below the crystal.", "In its magnetic order, a distortion strains the crystal by up to 0.4% and shifts atoms by up to 0.02 Å, which is averaged out in the structure that is given."]}, "run_times": {"this_property": ["Our DFT code, r²SCAN single point with Bader charges, 2 runs (8 atoms, 672 k-points, spin-polarised): 83 s to 4.8 min each on 16 vCPUs (Intel Xeon)."]}}